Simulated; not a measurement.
{"formula": "C15H14BrNO2", "space_group": "P-1", "property": "effective masses", "method": {"name": "r²SCAN+rVV10 without spin–orbit coupling or phonons, as the bare bands' conductivity masses, averaged over each edge's carriers at 300 K", "program": "The DFT code and BoltzTraP2 26.3.1"}, "notes": ["A carrier's mass is the harmonic mean over directions.", "The distance to the next band is the least at one k-point, among the states within 0.1 eV of the edge.", "A density-of-states mass gives the effective density of states at 300 K, and can lie under the conductivity mass where a band isn't parabolic.", "Values are capped at 50 mₑ. A heavier mass is only rough, and the interpolation's noise can make it far too light.", "Coordinates of k are in the reciprocal axes of the conventional cell.", "The remaining notes are on the crystal's structure and ground state.", "In a crystal of molecules, the gap in r²SCAN+rVV10 was typically 35 to 45% narrower than by G₀W₀ in our tests."], "caution": "Some of these results are doubtful; see the notes after them.", "structure": {"cell": {"a": 4.808, "b": 11.646, "c": 11.618, "alpha": 77.02, "beta": 85.75, "gamma": 85.16}, "sites": [["C", "2i", 0.0555, 0.4394, 0.3221], ["C", "2i", 0.0576, 0.4188, 0.8581], ["C", "2i", 0.0867, 0.5497, 0.2468], ["C", "2i", 0.0792, 0.1319, 0.0871], ["C", "2i", 0.1248, 0.637, 0.7052], ["C", "2i", 0.1956, 0.2412, 0.0064], ["C", "2i", 0.2335, 0.497, 0.8842], ["C", "2i", 0.2702, 0.6056, 0.8077], ["C", "2i", 0.2892, 0.0623, 0.1695], ["C", "2i", 0.32, 0.0648, 0.6779], ["C", "2i", 0.3658, 0.1053, 0.2646], ["C", "2i", 0.3907, 0.6036, 0.3732], ["C", "2i", 0.3885, 0.1095, 0.7722], ["C", "2i", 0.4148, 0.9548, 0.1521], ["C", "2i", 0.4391, 0.9576, 0.6584], ["H", "2i", 0.0089, 0.0776, 0.0309], ["H", "2i", 0.1092, 0.8405, 0.8644], ["H", "2i", 0.1704, 0.4127, 0.4015], ["H", "2i", 0.1927, 0.7144, 0.057], ["H", "2i", 0.1511, 0.7221, 0.6455], ["H", "2i", 0.2421, 0.5855, 0.4501], ["H", "2i", 0.2705, 0.1889, 0.2795], ["H", "2i", 0.2929, 0.1932, 0.7861], ["H", "2i", 0.3385, 0.4717, 0.966], ["H", "2i", 0.3603, 0.9192, 0.0787], ["H", "2i", 0.4085, 0.6651, 0.83], ["H", "2i", 0.3834, 0.9246, 0.5837], ["H", "2i", 0.5007, 0.6808, 0.3757], ["H", "2i", 0.4598, 0.4725, 0.6261], ["O", "2i", 0.2483, 0.6323, 0.2665], ["O", "2i", 0.4425, 0.2621, 0.0054], ["N", "2i", 0.0077, 0.3101, 0.9355], ["Br", "2i", 0.0649, 0.1555, 0.5695]], "relaxed_in": "r²SCAN+rVV10", "starting_structure": "a measured one from the Crystallography Open Database"}, "values": {"electron_mass_mₑ": 2.0, "electron_masses_by_direction_mₑ": {"at 14° from a": 1.1, "at 18° from the normal to the ab plane": 2.0, "normal to the ac plane": 15}, "electron_density_of_states_mass_mₑ": 2.2, "effective_density_of_conduction_states_at_300_K_per_cm3": 8.1e+19, "conduction_bottom_at": "Γ", "distance_to_the_next_conduction_band_eV": 0.09, "hole_mass_mₑ": 6.0, "hole_masses_by_direction_mₑ": {"at 6° from a": 2.6, "at 10° from c": 8.2, "normal to the ac plane": "over 50"}, "hole_density_of_states_mass_mₑ": 5.2, "effective_density_of_valence_states_at_300_K_per_cm3": 2.9e+20, "valence_top_at": "zone-boundary point k = (0.5, 0, 0)", "distance_to_the_next_valence_band_eV": 0.08}, "ground_state": {"method": "r²SCAN+rVV10", "program": "dft", "energy_above_hull_meV_per_atom": 224, "magnetic_order": "none"}, "notes_on_the_results": {"notes": ["Holes, whose edge lies at the zone-boundary point k = (0.5, 0, 0): 2.62 mₑ at 6° from a, 8.22 at 10° from c and 1400 normal to the ac plane, with a harmonic mean of 5.96. Their density-of-states mass, with all bands and valleys, is 5.17 mₑ. At the edge's own wavevector, the next band lies 0.18 eV lower. Among the states within 0.1 eV of the edge, that vertical distance falls to about 0.08 eV.", "The remaining notes are on the crystal's structure and ground state.", "Its volume ends 9% smaller than in the measured structure from which it began. The calculation leaves out thermal and zero-point expansion."], "on_the_method": {"known_error": "We have no test on crystals of molecules or on bands as narrow as its holes', whose masses depend strongly on the functional, and whose real carriers often hop as small polarons."}}, "run_times": {"this_property": ["r²SCAN+rVV10 single point with band energies, 5 runs (66 atoms, 16 k-points): from 9 s (bands at 46 k-points) to 91 s (bands at 320 k-points) on 16 vCPUs, summing to 4.4 min.", "BoltzTraP2, band interpolation and Boltzmann transport (66 atoms, 6 bands, 535 irreducible k-points): 4 s on 4 vCPUs (AMD EPYC).", "Together these used 70 vCPU-minutes."]}}